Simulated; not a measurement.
{"formula": "Nb2MoO8", "space_group": "P1", "property": "effective masses", "method": {"name": "r²SCAN without spin–orbit coupling or phonons, as the bare bands' conductivity masses, averaged over each edge's carriers at 300 K", "program": "The DFT code and BoltzTraP2 26.3.1", "known_error": "In our tests against HSE06 with spin–orbit coupling, r²SCAN's mean masses were 8% off for the electrons of 12 semiconductors and 13% off for the holes of nine, which were mostly too light."}, "notes": ["A carrier's mass is the harmonic mean over directions.", "The distance to the next band is the least at one k-point, among the states within 0.1 eV of the edge.", "Coordinates of k are in the reciprocal axes of the conventional cell.", "The remaining notes are on the crystal's structure and ground state.", "The gap in r²SCAN is typically 20 to 30% too narrow, by our tests."], "values": {"electron_mass_mₑ": 1.4, "electron_masses_by_direction_mₑ": {"at 11° from the normal to the bc plane": 0.91, "at 10° from b": 1.7, "at 11° from c": 2.5}, "electron_density_of_states_mass_mₑ": 1.4, "effective_density_of_conduction_states_at_300_K_per_cm3": 4e+19, "conduction_bottom_at": "zone-boundary point k = (0, 0, 0.5)", "distance_to_the_next_conduction_band_eV": 0.24, "hole_mass_mₑ": 2.3, "hole_masses_by_direction_mₑ": {"along b": 1.1, "along a": 2.9, "normal to the ab plane": 28}, "hole_density_of_states_mass_mₑ": 3.8, "effective_density_of_valence_states_at_300_K_per_cm3": 1.9e+20, "valence_top_at": "zone-boundary point k = (0.5, 0.5, 0)", "distance_to_the_next_valence_band_eV": 0.01}, "structure": {"cell": {"a": 3.854, "b": 3.982, "c": 10.274, "alpha": 89.59, "beta": 79.19, "gamma": 89.85}, "sites": [["Nb", "1a", 0, 0, 0], ["Nb", "1a", 0.3686, 0.1323, 0.2626], ["Mo", "1a", 0.2764, 0.1533, 0.6317], ["O", "1a", 0.1059, 0.0658, 0.8136], ["O", "1a", 0.2379, 0.5829, 0.6316], ["O", "1a", 0.2877, 0.0743, 0.4493], ["O", "1a", 0.3682, 0.5785, 0.2604], ["O", "1a", 0.4761, 0.0607, 0.0486], ["O", "1a", 0.7226, 0.0939, 0.6315], ["O", "1a", 0.8936, 0.0721, 0.2135], ["O", "1a", 0.9983, 0.5542, 0.0013]], "relaxed_in": "r²SCAN", "starting_structure": "a calculated one from the Alexandria database"}, "ground_state": {"method": "r²SCAN", "program": "dft", "energy_above_hull_meV_per_atom": 14, "magnetic_order": "none"}, "run_times": {"this_property": ["r²SCAN single point with band energies, 5 runs (11 atoms, 60 k-points): from 10 s (bands at 190 k-points) to 21 s (bands at 320 k-points) on 16 vCPUs, summing to 82 s.", "BoltzTraP2, band interpolation and Boltzmann transport (11 atoms, 6 bands, 708 irreducible k-points): 16 s on 4 vCPUs (AMD EPYC).", "Together these used 23 vCPU-minutes."]}}